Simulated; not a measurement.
{"formula": "Sr3CuPtO6", "space_group": "C2/c", "property": "dielectric response", "method": {"name": "r²SCAN finite displacements for the vibrations and the Born charges, by forces and Berry phases, and HSE06 perturbation theory for the electronic permittivity, at 0 K, in its magnetic order and averaged over that order's domains", "program": "dft", "known_error": "In our tests of this method on magnetic insulators in which HSE06 gave a value, most of them with a U, the electronic permittivity was typically 5% from the measured one (12 crystals, whose mean errors reached 10%), and the static one typically 7% (15, many measured at room temperature, whose mean errors reached 21%)."}, "notes": ["Perturbation theory here doesn't take r²SCAN with spin, so the electronic permittivity is HSE06's, on the same structure.", "The indices and the reflectance, at normal incidence, hold well below the gap and above the vibrations, and the polarisability is by Clausius and Mossotti's relation. A single permittivity is a mean over directions, and the single index and the reflectance follow from the mean electronic permittivity. The principal indices are listed lowest first, and the birefringence is their spread.", "Tensors have x along a and y in the plane of a and b, and a Born tensor is that of the atom at its site's listed position, with a row for each direction of the field. An element's sites are numbered in the structure's order.", "The listed frequencies are harmonic, at Γ and transverse, with each degenerate set given once. Stability away from Γ wasn't calculated.", "The values leave out spin–orbit coupling.", "The remaining notes are on the crystal's structure and ground state.", "r²SCAN can choose the wrong magnetic order, or give one to a crystal that really has none."], "caution": "Some of these results are doubtful; see the notes after them.", "structure": {"cell": {"a": 9.344, "b": 9.744, "c": 6.687, "beta": 91.55}, "sites": [["Sr", "4e", 0, 0.1008, 0.25], ["Sr", "8f", 0.1855, 0.426, 0.3768], ["Cu", "4e", 0, 0.6943, 0.25], ["Pt", "4c", 0.25, 0.25, 0], ["O", "8f", 0.0557, 0.3382, 0.0358], ["O", "8f", 0.146, 0.072, 0.9288], ["O", "8f", 0.2091, 0.3134, 0.7151]], "relaxed_in": "r²SCAN", "starting_structure": "a measured one from the Crystallography Open Database"}, "values": {"static_permittivity": 11.2, "electronic_permittivity": 4.19, "ionic_permittivity": 7.01, "refractive_index": 2.05, "principal_refractive_indices": [1.964, 1.999, 2.17], "birefringence": 0.205, "reflectance_below_the_gap": 0.118, "electronic_polarisability_Å3_per_formula_unit": 18.7, "static_permittivity_tensor": [[11.3, 0, 0.5], [0, 11.3, 0], [0.5, 0, 11.0]], "electronic_permittivity_tensor": [[4.4, 0, 0.41], [0, 4.0, 0], [0.41, 0, 4.17]], "born_charges_e": [{"site": "Sr1", "mean": 2.7, "tensor": [[2.98, 0, -0.25], [0, 2.6, 0], [-0.3, 0, 2.52]]}, {"site": "Sr2", "mean": 2.63, "tensor": [[2.24, 0.05, -0.22], [0.25, 2.83, 0.29], [-0.2, 0.21, 2.82]]}, {"site": "Cu", "mean": 1.62, "tensor": [[2.43, 0, 0.83], [0, 0.52, 0], [0.85, 0, 1.92]]}, {"site": "Pt", "mean": 2.34, "tensor": [[2.63, -0.35, 0.84], [-0.02, 2.29, -0.15], [0.86, -0.36, 2.1]]}, {"site": "O1", "mean": -1.96, "tensor": [[-2.52, 0.63, -0.06], [0.52, -1.45, -0.19], [-0.09, -0.1, -1.91]]}, {"site": "O2", "mean": -2.08, "tensor": [[-1.85, -0.47, -0.15], [-0.61, -2.69, -0.25], [-0.17, -0.32, -1.7]]}, {"site": "O3", "mean": -1.93, "tensor": [[-1.9, 0.3, -0.28], [0, -1.39, 0.48], [-0.25, 0.51, -2.48]]}], "infrared_active_frequencies_cm-1": [105, 106, 111, 122, 128, 136, 140, 153, 158, 168, 175, 186, 197, 198, 267, 280, 299, 328, 335, 348, 350, 373, 380, 392, 414, 446, 500, 514, 514, 533, 542, 563, 566], "permittivity_that_each_adds": [0.12, 0.09, 0.5, 0.15, 0.0, 0.44, 0.11, 1.25, 0.01, 1.34, 0.01, 0.08, 0.2, 0.03, 0.2, 0.01, 0.0, 0.19, 0.15, 0.04, 0.11, 0.07, 0.07, 0.07, 0.25, 0.44, 0.02, 0.37, 0.13, 0.15, 0.17, 0.19, 0.08], "other_optical_frequencies_cm-1": [104, 113, 115, 119, 127, 137, 146, 151, 173, 186, 188, 195, 204, 216, 247, 265, 294, 314, 328, 351, 374, 379, 440, 472, 578, 587, 593, 603, 609, 621], "highest_polar_longitudinal_frequency_cm-1": 632}, "ground_state": {"method": "r²SCAN", "program": "dft", "energy_above_hull_meV_per_atom": 0, "magnetic_order": "antiferromagnetic"}, "notes_on_the_results": {"notes": ["Of the 7.01 that the ions add to the mean permittivity, 1.34 comes from the vibration at 168 cm⁻¹ (kinetic energy 57% Sr and 25% Pt) and 1.25 from that at 153 cm⁻¹ (59% Sr, 18% Pt and 14% Cu). The lowest vibration that adds 0.1 or more is at 105 cm⁻¹ (77% Sr and 15% Pt), and adds 0.12. The polar vibrations' mean frequency, weighted by what each adds and taken over inverse squares, is 177 cm⁻¹.", "The lowest optical vibration's kinetic energy is 76% Sr and 15% Cu, and the highest one's 100% O.", "Where the gap without exact exchange is narrow or closed, as it is here, HSE06's electronic permittivity can be far off.", "The structure's symmetry forbids piezoelectricity.", "For comparison, the crystal was relaxed again and calculated wholly in PBEsol, with a U of 7 eV on Cu. Its volume there is 2.0% smaller. That gives a mean electronic permittivity of 5.37 and a static one of 12.9, with the lowest vibration at 103 cm⁻¹. That relaxation, and any run in PBEsol with phonons or Berry phases, count in this record's times, but not in its values.", "The remaining notes are on the crystal's structure and ground state.", "Without a U, the gap in r²SCAN of a compound with moments on an open d shell can be several times too narrow."]}, "run_times": {"this_property": ["r²SCAN finite-difference Γ-point phonons with their ground state (44 atoms, 40 k-points, spin-polarised): 5.2 h on 16 vCPUs (AMD EPYC).", "r²SCAN single point with Berry-phase polarisation, 67 runs (44 atoms, 96 k-points, spin-polarised): 14 to 27 min each on 16 vCPUs (AMD EPYC), summing to 19 h.", "HSE06 single point (44 atoms, 18 k-points, spin-polarised): 2.9 min on 16 vCPUs (AMD EPYC).", "HSE06 DFPT permittivity and Born charges with their ground state (44 atoms, 18 k-points, spin-polarised): 1.8 h on 32 vCPUs (AMD EPYC).", "PBEsol+U single point, 3 runs (44 atoms, spin-polarised): from 21 s (16 k-points) to 58 s (64 k-points) on 16 vCPUs (AMD EPYC), summing to 1.7 min.", "PBEsol+U search for the lowest filling of the orbitals (44 atoms, 6 k-points, spin-polarised, light settings): 57 s on 4 vCPUs (AMD EPYC).", "PBEsol+U relaxation, 2 runs (44 atoms, spin-polarised): 42 s (16 k-points, 6 steps) and 52 s (36 k-points, 2 steps) on 16 vCPUs (AMD EPYC).", "PBEsol+U single point with band energies, 2 runs (44 atoms, 64 k-points, spin-polarised): 69 s (bands at 29 k-points) and 2.3 min (bands at 128 k-points) on 16 vCPUs (AMD EPYC).", "PBEsol+U DFPT Γ-point phonons, permittivity and Born charges with their ground state (44 atoms, 48 k-points, 96-point k-mesh for the field's response in a reduced basis, spin-polarised): 13 h on 32 vCPUs (Intel Xeon).", "Together these used 845 vCPU-hours."]}}